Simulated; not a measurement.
{"formula": "Pd5AuIn3", "space_group": "P6_3/mcm", "property": "relaxed structure and formation energy", "method": {"name": "r²SCAN", "program": "dft", "known_error": "On alloys and other crystals with few anions or none in our tests, it missed measured formation enthalpies by 0.05 eV per atom and volumes by 1.5% on average. Its competing phases and elements may have used any of our builds. Put on one zero, their energies agreed within 0.13 meV per atom in nine of ten, but about one magnetic run in fifty ended in another state."}, "notes": ["A learned potential took the relaxation's first steps, and DFT finished it. No distortion of lower symmetry was looked for, except any that an order of spins or orbitals brings, so the crystal may be unstable against one.", "The values with spin–orbit coupling rest on a further run, with no atom moved. All the others leave it out.", "The hull is built from a list of measured and predicted phases of these elements, in the same method. Most of those were relaxed by a learned potential and then loosely by DFT, which in a few left the potential's cell as it was.", "In our tests the cohesive energies of 22 transition metals missed by 0.4 eV per atom on average, and a compound carries its elements' errors in proportion.", "The states at the Fermi level are averaged over about 0.1 eV.", "A label such as Pd1 counts that element's sites, in the structure's order.", "The formation energy is relative to fcc Pd (ferromagnetic in r²SCAN, unlike the real metal; the moments lower that metal by about 10 meV per Pd atom), fcc Au and tetragonal In.", "Our list of phases has no other structure of this formula, so none was compared."], "values": {"formation_energy_eV_per_atom": -0.506, "energy_above_hull_meV_per_atom": 32, "cohesive_energy_eV_per_atom": 3.96, "band_gap_eV": 0.0, "states_at_fermi_level_per_eV_per_atom": 0.33, "unenhanced_sommerfeld_coefficient_mJ_per_K2_per_mol_of_atoms": 0.79, "density_g_per_cm3": 11.66, "volume_Å3_per_atom": 16.99, "magnetic_order": "none", "formation_energy_with_spin_orbit_eV_per_atom": -0.505, "band_gap_with_spin_orbit_eV": 0.0, "states_at_fermi_level_with_spin_orbit_per_eV_per_atom": 0.34, "dimensions_of_bonding": 3, "is_polar": false, "nearest_neighbours_Å": {"Pd–In": 2.62, "Au–Au": 2.81, "Pd–Pd": 2.81}, "neighbours": {"Pd1": "8 Pd (2 at 2.81 and 6 at 3.08 Å) and 6 In at 2.91 Å", "Pd2": "5 In (1 at 2.62, 2 at 2.67 and 2 at 2.84 Å), 2 Au at 2.83 Å and 4 Pd at 3.08 Å", "Au": "2 Au at 2.81 Å, 6 Pd at 2.83 Å and 6 In at 3.18 Å", "In": "9 Pd at 2.62 to 2.91 Å and 2 Au at 3.18 Å"}, "shortest_distances_of_other_pairs_Å": {"In–In": 3.58}, "lowest_mixture_of_other_formulas": [{"formula": "Pd2AuIn", "space_group": "P4/mmm", "share_of_atoms": 0.444, "formation_energy_eV_per_atom": -0.478, "structure_is_from": "OQMD"}, {"formula": "Pd13In9", "space_group": "P-3m1", "share_of_atoms": 0.407, "formation_energy_eV_per_atom": -0.588, "structure_is_by_analogy": true}, {"formula": "Pd5In3", "space_group": "Pbam", "share_of_atoms": 0.148, "formation_energy_eV_per_atom": -0.579, "structure_is_from": "the Materials Project"}], "energy_above_that_mixture_meV_per_atom": 32}, "structure": {"cell": {"a": 7.923, "c": 5.626}, "sites": [["Pd", "4d", "1/3", "2/3", 0], ["Pd", "6g", 0.3093, 0, 0.25], ["Au", "2b", 0, 0, 0], ["In", "6g", 0.64, 0, 0.25]], "relaxed_in": "r²SCAN", "before_relaxation": {"source": "a calculated one from the Alexandria database", "space_group": "P6_3/mcm", "cell": {"a": 7.982, "c": 5.712}, "sites": [["Pd", "4d", "1/3", "2/3", 0], ["Pd", "6g", 0.3114, 0, 0.25], ["Au", "2b", 0, 0, 0], ["In", "6g", 0.6423, 0, 0.25]]}}, "notes_on_the_results": {"notes": ["The relaxed crystal is itself among the listed phases, one from Alexandria.", "No lower state came from starting with parallel spins."]}, "run_times": {"relaxation_and_ground_state": ["The learned potential PET-MAD, first guess at the structure, which DFT may not use (18 atoms): 15 s on 4 vCPUs (AMD EPYC).", "r²SCAN single point, 5 runs (18 atoms): from 18 s (175 k-points, light settings) to 48 s (441 k-points) on 4 vCPUs (Intel Xeon), summing to 2.6 min.", "r²SCAN relaxation (18 atoms, 175 k-points, 4 steps): 34 s on 4 vCPUs (Intel Xeon 6975P-C).", "r²SCAN relaxation (18 atoms, 441 k-points, 4 steps): 12 s on 16 vCPUs (AMD EPYC).", "r²SCAN single point with band energies (18 atoms, 175 k-points, bands at 96 k-points): 59 s on 4 vCPUs (Intel Xeon 6975P-C).", "r²SCAN single point with density of states (18 atoms, 80 k-points, 640-point k-mesh for the density of states): 19 s on 4 vCPUs (Intel Xeon 6975P-C).", "r²SCAN+SOC single point with density of states (18 atoms, 80 k-points, 640-point k-mesh for the density of states): 39 s on 16 vCPUs (AMD EPYC).", "Together these used 33 vCPU-minutes."]}}